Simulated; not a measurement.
{"material": "amorphous SiO₂/largely crystalline HfO₂ with an oxide layer of 75% Be and 25% Tb", "family": "dipole layers between amorphous silica and largely crystalline hafnia", "design": {"dopant": "Be", "codopant": "Tb", "share": 25}, "added_cations_1e14_per_cm2": {"Be": 5.44, "Tb": 1.81}, "method": "Learned potentials made this structure. NEP89 quenched the two films, and PET-MAD relaxed them, and then, with every mass set to 25 u, melted the middle of the stack at 5000 K, held it at 3200 K for 4.5 ps, cooled it to 1400 K in 9 ps and then to 100 K, and relaxed it. r²SCAN in our DFT code at 500 eV (PAW, Γ point, dipole correction) then relaxed it for up to 12 steps, towards 0.12 eV/Å. Atoms tagged 0 stayed where the potentials put them, and those tagged 2 moved as one body. The undoped stacks' and crystalline oxides' values were calculated beforehand in our DFT code, with the same PAW files. A threshold shift is the vacuum step of a blank, which is the same stack with a layer of HfO₂, less this stack's. The learned potential is poor for open 4f shells, so it melted Y in place of Tb, and only the DFT relaxation tells the two apart. There Tb is trivalent, with its 4f electrons held in the core, so their levels are left out of the gap.", "check_against_measurements": "This method missed its check: for six elements, differences between mean shifts were 0.32 V off, where 0.25 was allowed and predicting no change gives 0.44. That supports a large change's direction, and not its size. The other quantities are unchecked. No measured shift was compared for Be. No measured shift was compared for Tb.", "limits": "There is no silicon channel, gate metal or fixed charge, and the layer was put at the interface by hand. The potentials have no explicit long-range electrostatics. PET-MAD's energies favour large dipoles more than r²SCAN's do, so it probably exaggerates differences between layers. The slab's free faces can set its gap. The melt's height is fixed by an assumed volume for each oxide, which the added thickness mostly repeats.", "note": "This is one small glass. Its step scatters from glass to glass by 0.6 to 1.2 V, depending on the layer, so only the mean of many is a prediction. A state's shares are as our DFT code divides it among the atoms, and another division would give other shares.", "caution": "Some of these results are doubtful; see the notes after them.", "zero_of_the_shifts": "The blank only adds HfO₂ to HfO₂, which should shift nothing, yet its vacuum step lies 0.26 ± 0.05 V from that of the stack with no layer, for an unknown cause. So the zero of these shifts is unsure by about that much, and those from the blank were mostly more negative than the measured ones. This layer's mean shift is negative from the blank and positive from the stack with no layer, so the calculation doesn't show which way it moves a threshold.", "threshold_shift_of_all_cells_V": {"mean": -0.131, "standard_error": 0.073, "cells": 128, "mean_from_the_stack_with_no_layer": 0.133}, "r2SCAN": {"vacuum_step_hafnia_less_silica_eV": -2.161, "slab_gap_eV": 4.21, "highest_filled_state_shares": {"Si": 0.03, "O": 0.95, "Hf": 0.0, "Be": 0.02, "Tb": 0.0}, "lowest_empty_state_shares": {"Si": 0.0, "O": 0.39, "Hf": 0.6, "Be": 0.0, "Tb": 0.0}, "threshold_shift_V": 0.467, "largest_force_left_eV_per_angstrom": 0.062, "dopants": {"Be": {"effective_coordination_number": 3.16, "oxygen_bond_angstrom": 1.567, "share_of_its_oxygens_on_Si": 0.44, "share_of_its_oxygens_on_Hf": 0.72}, "Tb": {"effective_coordination_number": 5.31, "oxygen_bond_angstrom": 2.306, "share_of_its_oxygens_on_Si": 0.5, "share_of_its_oxygens_on_Hf": 0.58}}, "Si_O_Si_bridges": 39, "oxygens_on_one_Si": 18, "O_O_bonds": 0}, "structure_from_the_learned_potentials": {"cell_angstrom": [10.5, 10.5, 28.0], "elements": "Si O O O O O Si O O O O O Si Si O Si O O O Si O O O Si O Si Si Si O O Si Si O Si Si Si O O O Si Si O Si O O Si O O O O O Si O Si O O O O Si O Si O Si O O O O O O O O O O O O O O O Hf Hf O O O O O Hf Hf Hf Hf O O O O O O O Hf O Hf Hf O Hf O Hf Hf O O O O O Hf O O O O O O Hf O O O Hf O O Hf Hf O Hf O O Hf O Hf Hf O Hf O O O O O O Hf Hf O Be Tb Be O Be O O Be Be Tb Be O O O O O", "tags": "11011111001111111000010010000111011000100000100000101010101000101110011111122212122121211121221121222221222111211212211212111112221221221112221111111111111111111", "positions_angstrom": [[10.12, 1.783, 11.851], [8.264, 6.774, 14.221], [5.498, 1.942, 7.753], [4.798, 7.626, 11.708], [8.696, 2.318, 12.418], [3.507, 8.332, 9.562], [2.615, 6.994, 9.31], [6.633, 5.239, 15.719], [8.62, 5.064, 6.653], [3.021, 6.167, 7.959], [7.041, 8.787, 12.888], [7.643, 3.982, 10.92], [4.858, 8.632, 10.394], [7.22, 2.873, 12.016], [3.658, 0.748, 16.337], [7.981, 8.582, 17.988], [5.517, 5.428, 10.604], [2.45, 4.68, 5.75], [6.457, 4.384, 7.982], [3.416, 8.642, 6.214], [3.221, 0.674, 7.393], [8.007, 5.897, 9.278], [1.993, 8.897, 7.01], [6.089, 3.212, 6.93], [8.427, 9.997, 17.296], [8.752, 9.887, 7.275], [2.376, 6.126, 6.444], [6.188, 8.374, 7.765], [5.011, 3.895, 5.927], [3.953, 1.662, 9.869], [8.101, 7.597, 12.778], [4.894, 1.18, 11.115], [9.232, 0.253, 5.975], [7.172, 5.464, 10.606], [5.122, 0.046, 16.678], [0.744, 7.982, 7.536], [3.233, 3.182, 7.745], [9.786, 8.64, 7.447], [1.094, 7.522, 9.069], [7.53, 5.58, 7.769], [8.826, 3.444, 6.554], [0.48, 1.343, 7.593], [0.002, 1.269, 6.033], [3.533, 9.895, 5.184], [9.63, 8.037, 12.444], [3.462, 3.5, 6.146], [7.404, 2.807, 6.083], [4.726, 8.61, 7.147], [8.807, 0.345, 8.594], [3.287, 2.171, 5.239], [1.322, 3.552, 17.189], [3.953, 1.818, 8.294], [10.192, 0.36, 12.651], [2.821, 0.724, 5.786], [2.928, 6.057, 10.587], [9.991, 2.781, 5.626], [6.387, 1.764, 11.137], [9.069, 2.975, 8.096], [4.294, 6.033, 11.483], [6.768, 6.92, 7.347], [9.789, 1.638, 8.653], [0.836, 6.633, 6.606], [1.38, 3.363, 13.762], [7.237, 9.408, 7.101], [4.95, 10.081, 10.998], [10.216, 1.76, 10.217], [6.518, 8.347, 18.523], [3.229, 7.18, 5.533], [1.272, 0.677, 5.272], [7.596, 6.489, 11.74], [1.24, 4.988, 13.789], [6.107, 8.424, 9.382], [3.858, 3.628, 17.019], [6.713, 3.224, 17.775], [6.145, 0.918, 15.782], [10.086, 5.357, 22.767], [2.029, 5.363, 22.806], [7.597, 3.615, 20.998], [2.42, 5.357, 17.25], [0.881, 0.108, 22.387], [1.022, 5.364, 18.924], [10.124, 3.607, 20.81], [2.03, 8.857, 22.807], [8.578, 7.201, 17.309], [4.831, 5.369, 22.748], [7.548, 1.422, 17.256], [3.462, 8.862, 21.272], [7.661, 5.149, 17.431], [10.381, 3.634, 18.693], [8.953, 5.256, 19.125], [4.832, 1.868, 22.75], [10.029, 9.198, 14.622], [10.123, 7.109, 20.81], [4.872, 7.114, 20.79], [9.253, 3.936, 16.915], [8.854, 1.648, 15.786], [8.714, 5.365, 21.294], [3.448, 7.143, 17.218], [8.714, 1.865, 21.294], [0.882, 7.11, 22.389], [7.6, 7.117, 20.999], [6.122, 0.117, 22.382], [4.831, 8.866, 22.746], [10.379, 0.039, 18.656], [0.883, 3.609, 22.389], [2.343, 0.109, 20.989], [4.871, 3.612, 20.794], [5.562, 7.137, 14.323], [6.068, 5.587, 18.546], [5.722, 0.433, 18.172], [6.124, 3.616, 22.382], [4.408, 9.385, 13.948], [2.226, 7.423, 14.089], [7.271, 5.367, 22.811], [2.86, 2.869, 14.314], [2.346, 3.612, 20.992], [10.087, 8.865, 22.766], [10.438, 7.049, 18.569], [6.368, 3.422, 13.253], [2.033, 1.858, 22.806], [3.711, 2.059, 19.111], [6.124, 7.117, 22.379], [4.972, 8.973, 16.521], [0.827, 0.589, 16.863], [4.817, 7.305, 18.658], [3.605, 0.72, 14.148], [0.86, 8.807, 18.581], [3.463, 1.862, 21.275], [7.274, 1.868, 22.816], [7.596, 0.118, 21.0], [4.962, 3.755, 18.684], [7.271, 8.868, 22.812], [3.462, 5.364, 21.274], [2.421, 1.941, 17.553], [2.343, 7.112, 20.987], [8.714, 8.868, 21.293], [8.884, 1.756, 18.918], [3.645, 5.364, 19.076], [3.948, 9.042, 19.225], [4.87, 0.115, 20.793], [10.091, 1.859, 22.763], [10.122, 0.105, 20.807], [0.044, 0.544, 15.009], [3.879, 7.721, 15.241], [8.991, 8.763, 19.256], [9.928, 9.405, 13.028], [0.1, 7.039, 14.594], [6.865, 6.413, 14.765], [0.886, 2.708, 12.342], [5.604, 8.459, 13.313], [4.138, 1.538, 12.463], [3.34, 5.6, 15.324], [9.594, 2.997, 15.748], [2.594, 5.837, 13.868], [4.843, 4.127, 14.592], [4.94, 10.223, 19.306], [0.988, 1.791, 19.035], [3.88, 5.351, 12.876], [0.746, 6.521, 16.683], [1.804, 0.24, 14.199], [0.254, 2.732, 14.784]]}, "structure_after_r2SCAN": {"cell_angstrom": [10.5, 10.5, 28.0], "elements": "Si O O O O O Si O O O O O Si Si O Si O O O Si O O O Si O Si Si Si O O Si Si O Si Si Si O O O Si Si O Si O O Si O O O O O Si O Si O O O O Si O Si O Si O O O O O O O O O O O O O O O Hf Hf O O O O O Hf Hf Hf Hf O O O O O O O Hf O Hf Hf O Hf O Hf Hf O O O O O Hf O O O O O O Hf O O O Hf O O Hf Hf O Hf O O Hf O Hf Hf O Hf O O O O O O Hf Hf O Be Tb Be O Be O O Be Be Tb Be O O O O O", "tags": "11011111001111111000010010000111011000100000100000101010101000101110011111122212122121211121221121222221222111211212211212111112221221221112221111111111111111111", "positions_angstrom": [[10.197, 1.764, 11.84], [8.355, 6.771, 14.196], [5.498, 1.942, 7.753], [4.842, 7.615, 11.695], [8.777, 2.295, 12.411], [3.507, 8.336, 9.577], [2.622, 6.994, 9.311], [6.757, 5.24, 15.727], [8.62, 5.064, 6.653], [3.021, 6.167, 7.959], [7.118, 8.78, 12.883], [7.714, 3.976, 10.915], [4.866, 8.636, 10.392], [7.306, 2.852, 11.998], [3.812, 0.746, 16.296], [8.138, 8.546, 17.947], [5.569, 5.407, 10.603], [2.45, 4.68, 5.75], [6.457, 4.384, 7.982], [3.416, 8.642, 6.214], [3.221, 0.674, 7.393], [8.034, 5.894, 9.269], [1.993, 8.897, 7.01], [6.089, 3.212, 6.93], [8.586, 9.967, 17.274], [8.752, 9.887, 7.275], [2.376, 6.126, 6.444], [6.188, 8.374, 7.765], [5.011, 3.895, 5.927], [3.988, 1.672, 9.874], [8.18, 7.595, 12.751], [4.953, 1.187, 11.098], [9.232, 0.253, 5.975], [7.223, 5.452, 10.602], [5.265, 0.021, 16.636], [0.744, 7.982, 7.536], [3.233, 3.182, 7.745], [9.786, 8.64, 7.447], [1.1, 7.518, 9.072], [7.53, 5.58, 7.769], [8.826, 3.444, 6.554], [0.48, 1.343, 7.593], [0.002, 1.269, 6.033], [3.533, 9.895, 5.184], [9.702, 8.034, 12.401], [3.462, 3.5, 6.146], [7.404, 2.807, 6.083], [4.726, 8.61, 7.147], [8.807, 0.345, 8.594], [3.287, 2.171, 5.239], [1.466, 3.529, 17.173], [3.953, 1.818, 8.294], [10.284, 0.342, 12.648], [2.821, 0.724, 5.786], [2.967, 6.05, 10.58], [9.991, 2.781, 5.626], [6.456, 1.752, 11.124], [9.069, 2.975, 8.096], [4.34, 6.023, 11.463], [6.768, 6.92, 7.347], [9.789, 1.638, 8.653], [0.836, 6.633, 6.606], [1.474, 3.337, 13.742], [7.237, 9.408, 7.101], [4.974, 10.085, 10.994], [10.255, 1.749, 10.208], [6.669, 8.296, 18.452], [3.229, 7.18, 5.533], [1.272, 0.677, 5.272], [7.643, 6.477, 11.739], [1.331, 4.962, 13.766], [6.111, 8.422, 9.381], [4.01, 3.609, 16.99], [6.861, 3.19, 17.782], [6.311, 0.881, 15.758], [10.249, 5.321, 22.75], [2.192, 5.327, 22.79], [7.76, 3.579, 20.982], [2.56, 5.33, 17.236], [1.044, 0.071, 22.37], [1.169, 5.344, 18.91], [10.286, 3.57, 20.793], [2.193, 8.82, 22.79], [8.742, 7.164, 17.277], [4.993, 5.333, 22.731], [7.683, 1.388, 17.244], [3.624, 8.825, 21.255], [7.797, 5.111, 17.422], [10.535, 3.614, 18.675], [9.102, 5.225, 19.114], [4.995, 1.832, 22.733], [10.162, 9.16, 14.597], [10.286, 7.073, 20.794], [5.034, 7.077, 20.773], [9.401, 3.917, 16.898], [8.968, 1.632, 15.776], [8.877, 5.328, 21.278], [3.617, 7.094, 17.205], [8.876, 1.828, 21.277], [1.044, 7.073, 22.372], [7.762, 7.08, 20.982], [6.285, 0.081, 22.365], [4.993, 8.83, 22.729], [10.529, 0.02, 18.632], [1.045, 3.572, 22.372], [2.506, 0.073, 20.972], [5.034, 3.576, 20.777], [5.652, 7.098, 14.307], [6.219, 5.542, 18.555], [5.857, 0.388, 18.142], [6.286, 3.58, 22.365], [4.49, 9.356, 13.915], [2.319, 7.399, 14.065], [7.433, 5.33, 22.794], [2.947, 2.852, 14.31], [2.508, 3.576, 20.975], [10.249, 8.829, 22.749], [10.586, 7.026, 18.545], [6.477, 3.403, 13.248], [2.195, 1.822, 22.789], [3.852, 2.02, 19.082], [6.286, 7.08, 22.362], [5.081, 8.953, 16.476], [0.957, 0.563, 16.837], [4.976, 7.26, 18.644], [3.701, 0.69, 14.117], [1.005, 8.787, 18.575], [3.625, 1.825, 21.258], [7.436, 1.832, 22.8], [7.758, 0.082, 20.983], [5.097, 3.722, 18.663], [7.433, 8.832, 22.795], [3.624, 5.328, 21.257], [2.559, 1.916, 17.517], [2.505, 7.076, 20.97], [8.876, 8.831, 21.276], [9.034, 1.712, 18.909], [3.789, 5.32, 19.067], [4.11, 9.0, 19.211], [5.033, 0.078, 20.776], [10.253, 1.822, 22.746], [10.284, 0.069, 20.79], [0.13, 0.512, 14.982], [3.975, 7.693, 15.217], [9.127, 8.719, 19.234], [10.041, 9.378, 13.005], [0.194, 6.982, 14.574], [6.97, 6.402, 14.754], [0.972, 2.686, 12.322], [5.686, 8.43, 13.292], [4.225, 1.56, 12.461], [3.417, 5.584, 15.304], [9.715, 2.971, 15.732], [2.681, 5.816, 13.848], [4.939, 4.11, 14.575], [5.076, 10.196, 19.283], [1.141, 1.763, 19.015], [3.951, 5.335, 12.861], [0.893, 6.511, 16.675], [1.902, 0.238, 14.2], [0.362, 2.704, 14.769]]}, "notes_on_the_results": {"known_limit": "Where our DFT code holds a lanthanide's 4f shell in the core, it uses pslibrary's PAW files with an added f projector. That projector was set by agreement with VASP, so a repeat in VASP isn't wholly independent. "}, "run_times": ["melt and quench of 2 cells with the learned potential PET-MAD, 64 runs (161 atoms): 2,638 to 6,477 s each on 4 vCPUs (AMD EPYC, Intel Xeon).", "r²SCAN relaxation in our DFT code, 128 runs (161 atoms): 132 to 972 s each on 16 vCPUs (AMD EPYC, Intel Xeon).", "HSE06 single point in our DFT code, 4 runs (161 atoms): 801 to 875 s each on 16 vCPUs (AMD EPYC, Intel Xeon)."]}